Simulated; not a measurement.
{"property": "cleavage", "host": "Rh", "host_structure": "fcc", "plane": "(3 1 1)", "series": ["The cleavage of fcc Rh", "The cleavage of fcc crystals on (3 1 1)"], "definition": "The work of separation is the energy to part the crystal at a cut, per unit area, and so is the sum of the two new faces' energies. The rigid one moves the two sides apart with no atom relaxed, and the traction is its slope with the opening. The cut is the one with the lowest relaxed work that was found in the plane's own cell, and the lowest work also counts any wider cell that was searched. Griffith's toughness is the stress intensity at which a sharp mode-I crack on this plane releases the lowest work, by anisotropic elasticity in plane strain. It is given as a range over the directions of the crack's front. It leaves out lattice trapping and plastic flow, so a ductile metal's real toughness is far higher. The z axis is the plane's normal, so a slab's upper face is (3 1 1).", "method": "r²SCAN in VASP 6.6.1 (a patched build), on 14 atoms that are 16.0 Å thick, in a cell of 2.69 × 4.65 Å at 73°, with about 12.5 Å of vacuum once they're apart. The learned potential PET-MAD ranked 1 cut of the plane's own cell, and searched the lowest for other forms, in 32 relaxations from shakes and bursts of heat. It searched 2 doubled cells and the 2×2 one likewise, for reconstructions and stepped cuts, in 271 more. r²SCAN then relaxed the starts that are listed, and every value and structure here is DFT's. No atom was added or removed, and a reconstruction of a longer period would be missed. Proposed forms in which a layer peels off, or a whole dense plane of a clean face slides onto other sites, were left out, since in a metastable crystal they begin another phase. The slab's middle, with 4 of its atoms, was held as in the crystal. The rest was relaxed on 108 k-points, and the energy is on 245 k-points, with Methfessel–Paxton smearing of 0.16 eV and, where its faces differ, a dipole correction. A relaxation had that only if the slab has a gap and its two vacuum levels differ by over 1 eV. The closed cell has the same points in the plane, and its cut was opened by lengthening its third vector, with fewer points along that as it opens, which can move the curve's tail by up to 3% of the work. All values are from plane waves to 600 eV and the PAW dataset Rh_sv_GW. Stresses were corrected for the basis's Pulay stress. Moments, parallel on each face, were tried on any d elements among the atoms that lose bonds. A magnetic state is given if it's over 4 meV lower, so where moments are just setting in, a traction can be too high by a few per cent of the peak. PBEsol, RPBE and r²SCAN+rVV10 repeated the key energies, and the traction at r²SCAN's peak, as single points on its structures, strained to their own lattices, but for r²SCAN+rVV10, which is on r²SCAN's. The other functionals had the starting moments of r²SCAN's magnetic states, and tried no others. Bader's charges are from critic2. Neighbours are listed out to 3.28 Å, or to 1.22 times the nearest one's distance if that is more, and gaps are those on the k-mesh. There is no spin–orbit coupling, zero-point motion or temperature.", "known_errors": "The main method missed its check against published measurements, most of them taken from abstracts or at second hand: Griffith's toughness was off by 64% (1.3 MPa√m) at the median of 12 measured planes of metallic crystals, and too low in 9, as plastic flow adds to the real one, and the order was right in 60% of the pairs whose measurements differ by over 30%. The plane of lowest toughness was one that is seen to cleave most readily in 36 of 47 crystals. In a sample of planes, a finer k-mesh or a thicker slab moved the work by under 1%, but by 3% where a face reconstructs deeply. Single points in a second code, our DFT code, on the same structures gave most works within 2%, and all within about 4%. With dispersion a slab still attracts its images: twice the vacuum raised such functionals' works by up to 0.013 J/m², which is 3% of a layered crystal's. A harder search of the wider cells was then added wherever a wider form competes, except in metallic elements, but such a plane may have a still lower one. The traction is that of the cut of the lowest rigid work, and on the learned potential another cut's peak is over 10% lower in 4% of planes.", "doubts": ["Some of these results are doubtful; see the notes after them."], "rigid_work_of_separation_J_per_m2": {"r2SCAN": 5.57, "PBEsol": 6.05, "RPBE": 4.54, "r2SCAN+rVV10": 6.4}, "relaxed_work_of_separation_J_per_m2": {"r2SCAN": 5.36, "PBEsol": 5.82, "RPBE": 4.36, "r2SCAN+rVV10": 6.17}, "agreement_on_the_lowest_work": "The methods span 1.81 J/m², or 33% of their mean size.", "peak_traction_GPa": {"r2SCAN": 33.2, "PBEsol": 36.3, "RPBE": 28.5, "r2SCAN+rVV10": 35.7}, "agreement_on_the_traction": "The methods span 7.8 GPa, or 23% of their mean size.", "opening_at_the_peak_r2SCAN_ang": 0.54, "Griffith_toughness_r2SCAN_MPa_sqrt_m": [1.53, 1.55], "stiffness_along_the_normal_r2SCAN_GPa": 495, "cut": {"bonds_broken_in_the_cell": "7 Rh–Rh of 2.69 Å", "outermost_atoms": "1 Rh on both faces", "gap_between_its_atomic_planes_ang": 1.15, "bonds_broken_per_nm2": 58.5, "rigid_work_per_broken_bond_r2SCAN_eV": 0.59}, "perfect_crystal_r2SCAN": {"space_group": "Fm-3m (225)", "conventional_cell_to_which_the_indices_refer": {"a_ang": 3.8}, "atoms": [{"element": "Rh", "neighbours_ang": "12 Rh at 2.687", "bader_charge_e": 0.0}]}, "rigid_opening_r2SCAN": {"columns": ["opening_ang", "energy_J_per_m2", "traction_GPa", "largest_moment_muB"], "rows": ["0 | 0.0 | -0.06 | –", "0.15 | 0.159 | 19.4 | –", "0.3 | 0.532 | 29.1 | –", "0.45 | 1.001 | 32.7 | –", "0.54 | 1.298 | 33.2 | –", "0.6 | 1.497 | 33.0 | –", "0.8 | 2.142 | 31.2 | –", "1.05 | 2.878 | 27.5 | –", "1.4 | 3.725 | 20.8 | 0.46", "1.9 | 4.555 | 12.8 | 0.62", "2.6 | 5.168 | 5.57 | 0.7", "3.6 | 5.475 | 1.46 | 0.71", "apart | 5.57 | – | 0.7"]}, "starts_on_the_coarser_mesh_r2SCAN": [{"start": "the rigid cut", "work_J_per_m2": 5.36, "ended": "as the one given"}, {"start": "a shake of the best", "work_J_per_m2": 5.36}], "relaxed_slab_r2SCAN": {"work_function_eV": 4.78, "outermost_atoms_of_either_face": [{"element": "Rh", "depth_ang": 0.0, "moved_outwards_ang": -0.15, "moved_sideways_ang": 0.03, "neighbours_ang": "2 Rh at 2.586, 2 Rh at 2.600, 1 Rh at 2.631, 2 Rh at 2.687", "bader_charge_e": -0.04}, {"element": "Rh", "depth_ang": 0.96, "moved_outwards_ang": 0.03, "moved_sideways_ang": 0.01, "neighbours_ang": "2 Rh at 2.600, 1 Rh at 2.631, 4 Rh at 2.688, 3 Rh at 2.733", "bader_charge_e": -0.01}, {"element": "Rh", "depth_ang": 2.16, "moved_outwards_ang": -0.02, "moved_sideways_ang": 0.02, "neighbours_ang": "2 Rh at 2.586, 2 Rh at 2.656, 1 Rh at 2.668, 4 Rh at 2.688, 2 Rh at 2.698, 1 Rh at 2.738", "bader_charge_e": 0.02}], "structure": {"cell_ang": [[2.687, 0.0, 0.0], [1.344, 4.456, 0.0], [0.0, 0.0, 27.4]], "atoms_ang": ["Rh 1.344 -2.055 6.404", "Rh 2.687 -4.062 7.365", "Rh 4.031 -6.058 8.566", "Rh 5.374 -8.102 9.706", "Rh 6.718 -10.131 10.825", "Rh 8.061 -12.153 11.979", "Rh 9.405 -14.179 13.125", "Rh 10.749 -16.204 14.271", "Rh 12.092 -18.230 15.416", "Rh 13.436 -20.252 16.570", "Rh 14.779 -22.281 17.690", "Rh 16.123 -24.325 18.829", "Rh 17.466 -26.321 20.031", "Rh 18.810 -28.328 20.992"]}}, "notes_on_the_results": {"doubts": ["From either of two starts, a single point for PBEsol's value kept under half the moments of the state that it repeats, so it may be another magnetic state's.", "From either of two starts, a single point for RPBE's value kept under half the moments of the state that it repeats, so it may be another magnetic state's.", "r²SCAN gave the host's atoms at the faces moments of up to 0.7 μB, though the crystal isn't a magnet. It tends to overstate metals' magnetism."]}, "run_times": ["r²SCAN relaxation of the crystal, in VASP (1 atoms): 168 s on 16 vCPUs (AMD EPYC).", "a search of cuts and their faces on the learned potential PET-MAD (14 atoms): 102 s on 16 vCPUs (AMD EPYC).", "r²SCAN relaxation of a slab, in VASP (14 atoms): 2,561 s on 16 vCPUs (AMD EPYC).", "r²SCAN trial of moments, in VASP (14 atoms): 2,606 s on 16 vCPUs (AMD EPYC).", "r²SCAN relaxation of a slab, from a shake, in VASP (14 atoms): 5,245 s on 16 vCPUs (AMD EPYC).", "r²SCAN single point of the closed cell, in VASP (14 atoms): 2,174 s on 16 vCPUs (AMD EPYC).", "r²SCAN single point of a slab, in VASP, 2 runs (14 atoms): 2,575 to 3,556 s each on 16 vCPUs (AMD EPYC).", "r²SCAN single point of a partly opened cut, in VASP, 11 runs (14 atoms): 1,916 to 12,014 s each on 16 vCPUs (AMD EPYC, Intel Xeon).", "PBEsol relaxation of the crystal, in VASP (1 atoms): 27 s on 16 vCPUs (AMD EPYC).", "PBEsol single point of the closed cell, in VASP (14 atoms): 1,023 s on 16 vCPUs (AMD EPYC).", "PBEsol single point of a slab, in VASP, 3 runs (14 atoms): 909 to 2,952 s each on 16 vCPUs (AMD EPYC).", "PBEsol single point of a partly opened cut, in VASP (14 atoms): 1,216 s on 16 vCPUs (Intel Xeon).", "RPBE relaxation of the crystal, in VASP (1 atoms): 35 s on 16 vCPUs (AMD EPYC).", "RPBE single point of the closed cell, in VASP (14 atoms): 1,534 s on 16 vCPUs (Intel Xeon).", "RPBE single point of a slab, in VASP, 3 runs (14 atoms): 981 to 3,200 s each on 16 vCPUs (AMD EPYC).", "RPBE single point of a partly opened cut, in VASP (14 atoms): 2,025 s on 16 vCPUs (AMD EPYC).", "r²SCAN+rVV10 single point of the closed cell, in VASP (14 atoms): 1,183 s on 16 vCPUs (Intel Xeon).", "r²SCAN+rVV10 single point of a slab, in VASP, 2 runs (14 atoms): 1,587 to 4,486 s each on 16 vCPUs (AMD EPYC, Intel Xeon).", "r²SCAN+rVV10 single point of a partly opened cut, in VASP (14 atoms): 2,196 s on 16 vCPUs (Intel Xeon).", "a search of faces in a wider cell on the learned potential PET-MAD, 3 runs (28 to 56 atoms): 224 to 802 s each on 16 vCPUs (AMD EPYC).", "r²SCAN phonons and stiffness of the unstrained crystal, in VASP (32 atoms): 3,901 s on 32 vCPUs (AMD EPYC)."]}